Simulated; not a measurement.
{"formula": "MnGa2Se2S2", "space_group": "P1", "property": "surface energy and band edges", "of": {"face": "(1 -1 0)", "terminations": ["Se, with GaS at 0.14 Å beneath it as cut", "Mn, with GaSeS at 0.10 Å beneath it as cut"]}, "method": {"name": "r²SCAN on a slab", "program": "dft"}, "notes": ["The cut breaks 4.8 Ga–Se (2.41 Å) and 2.4 Mn–S (2.42 Å) bonds per nm², for the two new faces together.", "The slab's two sides differ, so its energy and stress are their means, and any pair of numbers is in the order of the terminations.", "The slab is bare and stoichiometric. A learned potential (PET-OMat) chose its cut.", "The remaining notes are on the crystal's structure and ground state.", "r²SCAN can choose the wrong magnetic order, or give one to a crystal that really has none."], "caution": "Some of these results are doubtful; see the notes after them.", "values": {"mean_surface_energy_J_per_m2": null, "ionisation_energy_eV": null, "electron_affinity_eV": null}, "structure": {"cell": {"a": 5.564, "b": 5.599, "c": 6.543, "alpha": 114.47, "beta": 114.74, "gamma": 90.1}, "sites": [["Mn", "1a", 0, 0, 0], ["Ga", "1a", 0.259, 0.7622, 0.4985], ["Ga", "1a", 0.4981, 0.5199, 0.9971], ["Se", "1a", 0.1149, 0.1455, 0.726], ["Se", "1a", 0.8683, 0.4003, 0.2699], ["S", "1a", 0.387, 0.8766, 0.2546], ["S", "1a", 0.6096, 0.6309, 0.7425]], "relaxed_in": "r²SCAN", "starting_structure": "a calculated one from the Open Quantum Materials Database", "slab": {"atoms": 70, "thickness_A": 19.7, "surface_cell": {"a": 6.54, "b": 13.04, "gamma": 77.8}}}, "ground_state": {"method": "r²SCAN", "program": "dft", "energy_above_hull_meV_per_atom": 5, "magnetic_order": "antiferromagnetic"}, "notes_on_the_results": {"notes": ["As cut, the slab has an electric field inside, from a polar cut or from charge that passes between its sides, and it wasn't relaxed. Another termination of this face needn't have one. Such a field tilts a slab's levels, and makes its energy depend on its thickness. So its figures are unreliable, and none is given as a value.", "The remaining notes are on the crystal's structure and ground state.", "Without a U, the gap in r²SCAN of a compound with moments on an open d shell can be several times too narrow."], "on_the_method": {"known_error": "None applies, since it gives no value."}}, "run_times": {"this_property": ["The learned potential PET-OMat, first guess at the structure, which DFT may not use (14 atoms): 7 s on 4 vCPUs (Intel Xeon).", "The learned potential PET-OMat, screening and relaxations of candidate slabs, 6 runs (at most 96 atoms): from 46 s (1 face) to 5.8 min (14 faces) on 16 vCPUs (AMD EPYC), summing to 15 min.", "r²SCAN single point, 32 runs (spin-polarised): from 12 s (14 atoms, 40 k-points) to 15 min (70 atoms, 54 k-points, cell with vacuum) on 16 vCPUs (Intel Xeon), summing to 2.4 h.", "r²SCAN single point with band energies (14 atoms, 24 k-points, bands at 1 k-point, spin-polarised): 30 s on 4 vCPUs (Intel Xeon).", "HSE06 single point with band energies (14 atoms, 24 k-points, bands at 5 k-points, spin-polarised): 74 s on 16 vCPUs (Intel Xeon).", "Together these used 43 vCPU-hours.", "These runs were for 10 cuts of its faces together."]}}